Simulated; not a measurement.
{"formula": "ErCu4Al8", "space_group": "I4/mmm", "property": "surface energy and work function", "of": {"face": "(1 0 0)", "terminations": ["ErAl4, with Al at 1.33 Å beneath it as cut", "Al, with Al at 0.58 Å and 4 Cu at 0.86 Å beneath it as cut"]}, "method": {"name": "r²SCAN on a slab", "program": "our DFT code", "known_error": "In our r²SCAN tests, work functions were 0.2 eV too low on average and up to 0.7 (37 faces of 16 crystals), and five elements' mean surface energies within 21% of measurement; compounds' are untested."}, "notes": ["The surface stress is rough: in our test on one face of a metal, it went from 0.8 to 1.9 N/m with the mesh and the thickness.", "The cut breaks 24.8 Al–Al (2.65 to 3.16 Å), 18.1 Cu–Al (2.54 to 2.66 Å), 9.0 Er–Cu (3.34 Å) and 6.8 Er–Al (3.04 to 3.18 Å) bonds per nm², for the two new faces together.", "The slab's two sides differ, so its energy and stress are their means, and any pair of numbers is in the order of the terminations.", "The slab is bare and stoichiometric. A learned potential (PET-OMat) chose its cut and starting positions, from which r²SCAN relaxed it, with its middle held. A reconstruction may have been missed, and no other thickness was tried.", "The remaining notes are on the crystal's structure and ground state.", "Er is calculated as trivalent, with its 4f electrons held in the core, so their moment and levels are left out. Its PAW file is pslibrary's, regenerated with an added f projector that was set by agreement with VASP."], "structure": {"cell": {"a": 8.725, "c": 5.078}, "sites": [["Er", "2a", 0, 0, 0], ["Cu", "8f", 0.25, 0.25, 0.25], ["Al", "8i", 0.348, 0, 0], ["Al", "8j", 0.2815, 0.5, 0]], "relaxed_in": "r²SCAN", "starting_structure": "a calculated one from the Materials Project", "slab": {"atoms": 39, "thickness_A": 13.1, "surface_cell": {"a": 5.08, "b": 8.72, "gamma": 90.0}}}, "values": {"mean_surface_energy_J_per_m2": 1.1, "work_function_eV": [4.03, 4.39], "mean_tensile_surface_stress_averaged_over_directions_N_per_m": 2.4, "outer_atoms_move_out_from_slab_middle_A": [{"Er": -0.07, "Al": 0.07}, {"Al": -0.13}]}, "ground_state": {"method": "r²SCAN", "program": "our DFT code", "energy_above_hull_meV_per_atom": 0, "magnetic_order_without_4f_moments": "none"}, "notes_on_the_results": {"notes": ["Another cut of this face gives 1.19 J/m², as the mean of its two sides."]}, "run_times": {"this_property": ["The learned potential PET-OMat, first guess at the structure, which DFT may not use (13 atoms): 12 s on 4 vCPUs (AMD EPYC).", "The learned potential PET-OMat, screening and relaxations of candidate slabs, 3 runs (at most 112 atoms): from 38 s (1 face) to 2.7 min (12 faces) on 16 vCPUs, summing to 4.6 min.", "Our DFT code, r²SCAN relaxation in a fixed cell, 7 runs (cell with vacuum): from 36 s (26 atoms, 64 k-points, 4 steps) to 3.0 min (78 atoms, 18 k-points, 5 steps) on 16 vCPUs (AMD EPYC), summing to 11 min.", "Our DFT code, r²SCAN single point, 14 runs: from 11 s (13 atoms, 11×11×11 k-mesh) to 5.6 min (78 atoms, 45 k-points, cell with vacuum) on 16 vCPUs (AMD EPYC), summing to 20 min.", "Together these used 9.5 vCPU-hours.", "These runs were for 7 cuts of its faces together."]}}